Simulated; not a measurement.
{"formula": "Ni2Au8Zn", "space_group": "C2/m", "property": "Mössbauer parameters", "of": {"nucleus": "197Au"}, "method": {"name": "r²SCAN", "program": "dft", "known_error": "Those of linear gold(I) were 11 to 38% too small, and those of square-planar gold(III) up to 1.9 mm/s off, most of all where the measured one is near zero. These runs use the DFT code's usual PAW data, as the ground state did."}, "notes": ["The hyperfine field rests on the calculated magnetic order, leaves out its orbital and dipolar parts, which can be as large, and isn't given as a value. It has hardly been tested at this nucleus, and may be several times off.", "Spin–orbit coupling is left out, which can move the gradients at and beside Au. In our tests it moved some heavy elements' by next to nothing, and Bi's in Bi₂Se₃ by over half.", "The gradients are those of the magnetic state, whose order, uneven filling of the orbitals or slight distortion can give a site a gradient or an asymmetry that the structure's symmetry forbids.", "Where the asymmetry is near 1, the signs and Vzz's axis say little."], "caution": "Some of these results are doubtful; see the notes after them.", "values": {"sites": {"Au1": {"isomer_shift_mm_per_s": null, "quadrupole_splitting_mm_per_s": 0.7, "Vzz_1e21_V_per_m2": 5.73, "asymmetry": 0.97, "contact_hyperfine_field_T": null}, "Au2": {"isomer_shift_mm_per_s": null, "quadrupole_splitting_mm_per_s": -0.47, "Vzz_1e21_V_per_m2": -3.9, "asymmetry": 0.92, "Vzz_axis": "along b", "contact_hyperfine_field_T": null}, "Au3": {"isomer_shift_mm_per_s": null, "quadrupole_splitting_mm_per_s": 0.83, "Vzz_1e21_V_per_m2": 7.05, "asymmetry": 0.85, "Vzz_axis": "at 48° to its shortest bond (to Ni)", "contact_hyperfine_field_T": null}, "Au4": {"isomer_shift_mm_per_s": null, "quadrupole_splitting_mm_per_s": -0.56, "Vzz_1e21_V_per_m2": -5.19, "asymmetry": 0.31, "Vzz_axis": "at 48° to its shortest bond (to Ni)", "contact_hyperfine_field_T": null}}}, "structure": {"cell": {"a": 13.959, "b": 4.128, "c": 6.433, "beta": 108.78}, "sites": [["Ni", "4i", 0.2745, 0, 0.3642], ["Au", "4i", 0.1024, 0, 0.4597], ["Au", "4i", 0.1794, 0, 0.9257], ["Au", "4i", 0.3544, 0, 0.7954], ["Au", "4i", 0.4535, 0, 0.2697], ["Zn", "2a", 0, 0, 0]], "relaxed_in": "r²SCAN", "starting_structure": "a calculated one from the Alexandria database"}, "ground_state": {"method": "r²SCAN", "program": "dft", "energy_above_hull_meV_per_atom": 64, "magnetic_order": "antiferromagnetic", "kind_of_order_is_decided_in_this_method": false}, "notes_on_the_results": {"notes": ["The parameters are for atoms at rest. Velocities are for the γ ray of 77.3 keV. The splitting has the sign of eQVzz, for the ground level's tabulated quadrupole moment Q of +547 mb (Stone, IAEA, INDC(NDS)-0833, 2021). A site's number counts its element's sites in the structure's order.", "At Au1 the isomer shift comes out as +0.60 mm/s.", "At Au1 the asymmetry is so near 1 that the quadrupole splitting and Vzz have no sign.", "At Au1 the calculation gives a contact hyperfine field of size 5.4 T.", "At Au2 the isomer shift comes out as +0.38 mm/s.", "At Au2, a coarser mesh of k-points changes the quadrupole splitting by 0.03 mm/s.", "At Au2 the calculation gives a contact hyperfine field of size 7.4 T.", "At Au3 the isomer shift comes out as +0.73 mm/s.", "At Au3 the calculation gives a contact hyperfine field of size 5.4 T.", "At Au4 the isomer shift comes out as +0.11 mm/s.", "At Au4 the calculation gives a contact hyperfine field of size 7.8 T.", "By Löwdin's projections in the DFT code, Au1's d orbitals hold 9.76 electrons, and dxy + dx²−y² − (dxz + dyz)/2 − dz² is +0.01, with z along the axis of Vzz; Au3's d orbitals hold 9.75 electrons, and dxy + dx²−y² − (dxz + dyz)/2 − dz² is −0.01, with z along the axis of Vzz; Au4's d orbitals hold 9.77 electrons, and dxy + dx²−y² − (dxz + dyz)/2 − dz² is +0.01, with z along the axis of Vzz. These counts move charge from anions to cations, so they compare only between sites with like neighbours, and to about 0.03 electron. A positive imbalance makes Vzz more positive, but uneven p orbitals, which aren't counted, often outweigh it.", "The isomer shift is against a source in Pt, from the density at the nucleus by a straight line that is fitted to the measured shifts of 12 sites. It misses those by nearly a fifth of their range, so the shift isn't given as a value.", "The remaining notes are on the crystal's structure and ground state.", "The magnetic order is undecided, since the lowest states are too close to rank with confidence. Only some starts reach its moments, and DFT often gives such a metal moments that the real one lacks, so this one's may not be real."]}, "run_times": {"this_property": ["r²SCAN single point with electric field gradients (22 atoms, 576 k-points, spin-polarised): 3.7 min on 60 vCPUs (Intel Xeon).", "r²SCAN single point with electric field gradients on a coarser k-mesh as a check (22 atoms, 252 k-points, spin-polarised): 10 min on 16 vCPUs (Intel Xeon).", "r²SCAN single point (22 atoms, 288 k-points, spin-polarised): 14 min on 16 vCPUs (Intel Xeon).", "Together these used 10 vCPU-hours."]}}